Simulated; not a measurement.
{"material": "amorphous C₇₄H₂₆ at 2.630 g/cm³", "family": "covalent amorphous films", "design": {"base": "C", "second": "H", "second_percent": 26, "third": null, "third_percent": 0, "fourth": null, "fourth_percent": 0, "packing": 91}, "nominal_atomic_percent": {"C": 74.0, "H": 26.0}, "method": "Learned potentials (NEPs) cooled 6 melts of about 123 atoms (starting temperature 4000 K) at 8.8 to 140 K/ps, at the design's density. Of several coolings of each, the amorphous one of lowest energy was annealed by the learned potential PET-MAD. The amorphous ones were 6 from NEP89. r²SCAN+rVV10 then relaxed each glass's atoms at 0 K. Springs hindered gas molecules from forming while it was hot, and where there is Si they also hinder any O from bonding to C or H. The density is an input. So fast a quench leaves far more dangling bonds than a real film has, and the composition may really crystallise or unmix. VASP then calculated the cells in r²SCAN+rVV10 at one k-point, without spin. A cell counts as relaxed if no force is over 0.15 eV/Å. A learned potential proposes how the ions follow a strain or a field, and directions in which it slides are pinned. That can leave one cell's modulus a fifth too high. The moduli are Voigt's averages, an upper bound. Neighbours are counted within 0.4 Å of the sum of their covalent radii but not across four-membered rings, and their means are over the atoms other than hydrogen. The mean bond length averages each kind of bond's median, and leaves out bonds to hydrogen. The formation energy is from the elements' crystals and molecules, whose runs had their own cutoff and k-meshes, with no correction. The electrons' responses are plain r²SCAN's. The spectrum is of independent electrons on a finer mesh, with the empty bands raised by HSE06's shift. The index is at 633 nm, from ε∞ in a finite field, with that spectrum's dispersion. A defect's absorption can pull a cell's index below √ε∞.", "check_against_measurements": {"summary": "Against measurements on deposited films, at their measured densities, this method's mean error, and its root-mean-square error in a change, were: Young's modulus 15% high and 31% (9 cases, and 4 with no value); index 31% high and 76% (10 cases, and 7 with no value); dielectric constant κ 4% low and 23% (13 cases, and 1 with no value). Over amorphous materials of all sorts, they were 1% high and 2% for 50 bond lengths, and 1% high and 13% for 53 coordination numbers. The index did no better than predicting no change. No formation energy or thermal conductivity was compared.", "properties": {"Young's modulus": {"bar": "missed, with an error in a change of 31%, against a bar of 22% and 143% for predicting no change", "least_change_taken_as_resolved": "37%"}, "dielectric constant κ": {"bar": "missed, with an error in a change of 23%, against a bar of 15% and 40% for predicting no change", "least_change_taken_as_resolved": "27%"}, "mean bond length": {"bar": "missed, with an error in a change of 2.7% among films, against a bar of 2% and 22% for predicting no change", "least_change_taken_as_resolved": "4%"}, "mean coordination number": {"bar": "missed, with an error in a change of 13% (15% among films), against a bar of 10% and 69% for predicting no change", "least_change_taken_as_resolved": "17%"}}, "failed": {"refractive index": "an error in a change of 76%, against a bar of 3.5% and 18% for predicting no change"}}, "density_g_per_cm3": {"mean": 2.63, "standard_error": 0.0, "cells": 6}, "youngs_modulus_gpa": {"mean": 456.641, "standard_error": 8.305, "cells": 6}, "mean_coordination": {"mean": 3.612, "standard_error": 0.021, "cells": 6}, "mean_bond_length_angstrom": {"mean": 1.504, "standard_error": 0.004, "cells": 6}, "formation_energy_ev_per_atom": {"mean": 0.368, "standard_error": 0.014, "cells": 6}, "pressure_gpa": {"mean": 17.04, "standard_error": 1.216, "cells": 6}, "reuss_lower_bound_on_youngs_modulus_gpa": 432.945, "neighbours": {"C": {"C": {"number": 3.26, "median_distance_angstrom": 1.504}, "H": {"number": 0.352, "median_distance_angstrom": 1.083}}, "H": {"C": {"number": 1.0, "median_distance_angstrom": 1.083}}}, "notes_on_the_results": {"remarks": ["Cell 1 gave no response to a field. Its Born charges missed their sum rule by over 0.1 e an atom, as a stalled run's can, and it is left out.", "Cell 2 gave no response to a field. Its gap in r²SCAN is under 0.25 eV, which is too narrow for a finite field.", "Cell 3 gave no response to a field. The electrons didn't reach self-consistency.", "Cell 4 gave no response to a field. Its ε∞ was very uneven or far too large, as a level in the gap can make it, and is left out.", "HSE06's highest filled and lowest empty levels at Γ, which may be a defect's, lie 1.38, 0.40, 2.13, 0.51 eV apart in the cells. It puts the six levels on each side of the gap 0.73 eV further apart, on average, than r²SCAN does."]}, "run_times": ["melt and quenches on learned NEPs in LAMMPS, and an anneal on PET-MAD-S 1.6, 6 runs (123 atoms): 8,880 to 9,351 s each on 4 vCPUs (AMD EPYC).", "r²SCAN+rVV10 relaxation in VASP, 6 runs (123 atoms): 275 to 713 s each on 16 vCPUs (AMD EPYC, Intel Xeon).", "r²SCAN response to a field in VASP, 2 runs (123 atoms): 958 to 2,808 s each on 16 vCPUs (AMD EPYC).", "a step, with no result: 4,890 s on 16 vCPUs (AMD EPYC).", "r²SCAN+rVV10 elastic constants in VASP, 6 runs (123 atoms): 477 to 935 s each on 16 vCPUs (AMD EPYC, Intel Xeon).", "HSE06 levels in VASP, 4 runs (123 atoms): 52 to 345 s each on 16 vCPUs (AMD EPYC, Intel Xeon).", "r²SCAN optical spectrum in VASP, 4 runs (123 atoms): 193 to 687 s each on 16 vCPUs (AMD EPYC, Intel Xeon).", "r²SCAN response to a field in VASP, with no result, 2 runs: 38 to 2,410 s each on 16 vCPUs (AMD EPYC).", "r²SCAN+rVV10 force constants in VASP (123 atoms): 808 s on 16 vCPUs (AMD EPYC)."]}